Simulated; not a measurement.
{"material": "amorphous La₂Si₂O₇ on Si", "family": "amorphous insulators on silicon, germanium and other cubic channels", "design": {"channel": "Si", "host": "Si", "guest": "La", "share": 0.5, "nitrogen": 0}, "what": "one cell of amorphous La₂Si₂O₇", "formula": "La18O63Si18", "method": "Quenched from the melt with the learned potential PET-MAD, which also gave the vibrations, and relaxed with its cell in r²SCAN (our DFT code). The gap with vibrations is from one snapshot, so its difference from the gap at rest is noisy. A gap is at Γ. It passes over one filled level for every 20 anions, and up to as many empty ones that are spread over fewer than ten atoms. The optical permittivity is from r²SCAN in VASP.", "check_against_measurements": {"summary": "This method failed its check, against internal photoemission from one group on 12 channels and photoemission from seven groups on silicon. Between channels, a change in the insulator's conduction edge over the channel's valence edge was 0.68 eV off (root mean square), where 0.5 was allowed and predicting no change gives 0.70. A change of insulator was 0.69 eV off for electrons, against 0.64, and 0.87 for holes, against 0.92. Without silica, both were about twice as far off as predicting no change. Against internal photoemission, the conduction edges of insulators other than silica lay 0.5 eV too low on silicon, on average, and 0.5 eV too high on germanium. Barriers for holes were 0.7 eV too high on average, and Al₂O₃'s and HfO₂'s on silicon 0.9 to 2.3 eV too high. Nine of the alloy channels weren't compared, SiGe among them. The channel's gap, which the barrier for electrons subtracts, is unchecked, as are the density, the permittivity and the bonds.", "properties": {}}, "caveats": ["By our own rule, a cell is partly crystallised if its cations' strongest Bragg peak is over half a perfect crystal's. Glassy ones have 0.15 to 0.4 of it, and some lie between.", "The hybrid's gaps of these glasses can miss those of real films by about 2 eV either way. Silica's is 9.9 eV against a measured 8.9 (Afanas'ev and Stesmans, 2000)."], "quench_ps": 13.8, "partly_crystallised": false, "density_g_cm3": 4.399, "optical_permittivity_zz": 3.083, "gap_ev": {"r2scan": 4.722, "hse06": 5.649, "dielectric_dependent_pbe0": 7.061, "dielectric_dependent_pbe0_with_vibrations": 6.791}, "cations": {"La": {"anions_around": 7.167, "median_bond_angstrom": 2.536}, "Si": {"anions_around": 4.0, "median_bond_angstrom": 1.632}}, "largest_force_left_ev_angstrom": 0.045, "structure_from_learned_potential": {"lattice_angstrom": [[11.488, 0.0, 0.0], [0.0, 11.488, 0.0], [0.0, 0.0, 11.488]], "sites_fractional": [["O", 0.4799, 0.7669, 0.2128], ["La", 0.3561, 0.9084, 0.817], ["La", 0.1912, 0.856, 0.0872], ["O", 0.9456, 0.1934, 0.5561], ["O", 0.4798, 0.5971, 0.5184], ["O", 0.6299, 0.2691, 0.0454], ["O", 0.3233, 0.3133, 0.8175], ["La", 0.8094, 0.7376, 0.7175], ["O", 0.6881, 0.5102, 0.4131], ["O", 0.6138, 0.3631, 0.7605], ["Si", 0.7966, 0.9553, 0.4197], ["O", 0.1534, 0.9281, 0.8888], ["O", 0.0688, 0.602, 0.2824], ["O", 0.2677, 0.4992, 0.3099], ["O", 0.6549, 0.7474, 0.5703], ["La", 0.0627, 0.8671, 0.5261], ["O", 0.7975, 0.7628, 0.9471], ["O", 0.3039, 0.4997, 0.9633], ["Si", 0.7174, 0.8892, 0.936], ["O", 0.4699, 0.1628, 0.1779], ["O", 0.3192, 0.0014, 0.1554], ["La", 0.1054, 0.4162, 0.4086], ["O", 0.3376, 0.1533, 0.9881], ["O", 0.0178, 0.0439, 0.0766], ["Si", 0.8275, 0.6753, 0.0575], ["O", 0.7026, 0.0519, 0.4658], ["O", 0.8567, 0.5817, 0.5664], ["O", 0.4011, 0.967, 0.621], ["Si", 0.6056, 0.2074, 0.1656], ["Si", 0.0738, 0.1743, 0.4925], ["La", 0.2869, 0.6387, 0.6114], ["Si", 0.5503, 0.6676, 0.6203], ["O", 0.7329, 0.8738, 0.3206], ["O", 0.1715, 0.269, 0.538], ["O", 0.5639, 0.1484, 0.6793], ["O", 0.1286, 0.2323, 0.9241], ["O", 0.351, 0.8081, 0.9788], ["La", 0.4481, 0.6406, 0.0607], ["O", 0.8582, 0.6449, 0.3488], ["O", 0.9258, 0.7412, 0.1458], ["O", 0.6284, 0.5887, 0.7152], ["Si", 0.9729, 0.5309, 0.6383], ["La", 0.3521, 0.1704, 0.5944], ["O", 0.8835, 0.2096, 0.7792], ["Si", 0.9687, 0.7028, 0.2793], ["Si", 0.1852, 0.5529, 0.2066], ["La", 0.8102, 0.2293, 0.3621], ["O", 0.0448, 0.2195, 0.3608], ["Si", 0.8793, 0.2703, 0.6569], ["Si", 0.3736, 0.9209, 0.4846], ["O", 0.7152, 0.6529, 0.1362], ["La", 0.9903, 0.068, 0.8701], ["O", 0.1206, 0.4515, 0.1321], ["O", 0.0216, 0.8184, 0.3329], ["Si", 0.8228, 0.534, 0.434], ["Si", 0.3359, 0.1402, 0.1309], ["O", 0.9023, 0.4227, 0.4094], ["O", 0.9516, 0.3933, 0.6572], ["O", 0.194, 0.7833, 0.7224], ["O", 0.0822, 0.7258, 0.9293], ["Si", 0.6097, 0.2777, 0.647], ["La", 0.4879, 0.4249, 0.3657], ["O", 0.2693, 0.8246, 0.4895], ["Si", 0.2593, 0.2016, 0.8799], ["O", 0.2696, 0.1051, 0.7769], ["La", 0.0578, 0.24, 0.1378], ["O", 0.4514, 0.741, 0.6913], ["Si", 0.3173, 0.4543, 0.8333], ["La", 0.7151, 0.436, 0.1047], ["O", 0.5952, 0.5197, 0.9362], ["La", 0.62, 0.6977, 0.3331], ["La", 0.6113, 0.9581, 0.614], ["La", 0.5144, 0.9553, 0.2382], ["O", 0.8924, 0.0321, 0.3491], ["O", 0.3598, 0.047, 0.4223], ["O", 0.8198, 0.9865, 0.9426], ["O", 0.2371, 0.6592, 0.1346], ["La", 0.0797, 0.5281, 0.9351], ["O", 0.9831, 0.8608, 0.7505], ["O", 0.9646, 0.5999, 0.7584], ["Si", 0.5715, 0.4899, 0.8035], ["O", 0.2093, 0.5076, 0.7595], ["O", 0.6672, 0.8763, 0.8042], ["O", 0.6385, 0.9009, 0.049], ["O", 0.6257, 0.302, 0.2722], ["La", 0.8435, 0.9708, 0.154], ["O", 0.0839, 0.5623, 0.5564], ["O", 0.1215, 0.0486, 0.5266], ["O", 0.7473, 0.2831, 0.5993], ["O", 0.535, 0.5248, 0.2124], ["O", 0.8475, 0.8854, 0.5335], ["O", 0.6836, 0.0962, 0.2041], ["O", 0.2495, 0.2265, 0.194], ["Si", 0.097, 0.8143, 0.8216], ["O", 0.4331, 0.5032, 0.7664], ["O", 0.5162, 0.3183, 0.548], ["O", 0.8682, 0.2936, 0.1823], ["O", 0.498, 0.8696, 0.439], ["O", 0.8816, 0.5541, 0.013]]}, "structure_after_r2scan": {"lattice_angstrom": [[11.19, 0.061, -0.355], [0.061, 12.096, -0.134], [-0.355, -0.134, 11.208]], "sites_fractional": [["O", 0.4483, 0.7953, 0.2028], ["La", 0.3741, 0.9004, 0.8161], ["La", 0.2519, 0.8397, 0.105], ["O", 0.9626, 0.2106, 0.5544], ["O", 0.4733, 0.6043, 0.5169], ["O", 0.6352, 0.2701, 0.0383], ["O", 0.3002, 0.3107, 0.7959], ["La", 0.8194, 0.727, 0.7329], ["O", 0.6719, 0.5275, 0.4126], ["O", 0.6278, 0.3604, 0.7493], ["Si", 0.7887, 0.9587, 0.4236], ["O", 0.1675, 0.9294, 0.8941], ["O", 0.0631, 0.6154, 0.2761], ["O", 0.2627, 0.5212, 0.3476], ["O", 0.6532, 0.7474, 0.5971], ["La", 0.0598, 0.896, 0.5295], ["O", 0.7581, 0.7539, 0.9443], ["O", 0.3145, 0.4808, 0.9603], ["Si", 0.6967, 0.8863, 0.9441], ["O", 0.4847, 0.1673, 0.186], ["O", 0.3451, 0.0118, 0.1185], ["La", 0.0891, 0.4121, 0.389], ["O", 0.3594, 0.1884, 0.9846], ["O", 0.9964, 0.0659, 0.0764], ["Si", 0.803, 0.6732, 0.0576], ["O", 0.683, 0.0486, 0.451], ["O", 0.8505, 0.5753, 0.5751], ["O", 0.409, 0.9608, 0.6189], ["Si", 0.6165, 0.2163, 0.1623], ["Si", 0.0865, 0.184, 0.4854], ["La", 0.2735, 0.6386, 0.5998], ["Si", 0.5462, 0.6661, 0.6305], ["O", 0.7299, 0.8753, 0.3193], ["O", 0.1883, 0.2772, 0.5187], ["O", 0.5752, 0.149, 0.6728], ["O", 0.1313, 0.2068, 0.9147], ["O", 0.3611, 0.7769, 0.9609], ["La", 0.458, 0.6219, 0.0456], ["O", 0.8509, 0.6424, 0.3535], ["O", 0.8972, 0.7451, 0.1521], ["O", 0.6263, 0.58, 0.719], ["Si", 0.9732, 0.5199, 0.645], ["La", 0.3567, 0.1581, 0.5859], ["O", 0.8857, 0.1987, 0.7737], ["Si", 0.9552, 0.7053, 0.2852], ["Si", 0.1883, 0.5587, 0.2244], ["La", 0.8175, 0.2264, 0.3606], ["O", 0.0404, 0.2134, 0.3491], ["Si", 0.8861, 0.2707, 0.6589], ["Si", 0.3761, 0.9116, 0.4802], ["O", 0.6893, 0.6406, 0.1294], ["La", 0.9859, 0.0549, 0.8717], ["O", 0.1305, 0.4485, 0.1582], ["O", 0.0055, 0.8153, 0.3485], ["Si", 0.8122, 0.5377, 0.4356], ["Si", 0.3507, 0.1462, 0.12], ["O", 0.8838, 0.4256, 0.4084], ["O", 0.9444, 0.3934, 0.6787], ["O", 0.1915, 0.7852, 0.7172], ["O", 0.0895, 0.7382, 0.9348], ["Si", 0.6152, 0.2714, 0.6375], ["La", 0.4847, 0.4335, 0.3725], ["O", 0.2632, 0.8283, 0.4815], ["Si", 0.2656, 0.1993, 0.8687], ["O", 0.2915, 0.1003, 0.7737], ["La", 0.0651, 0.2436, 0.1229], ["O", 0.441, 0.727, 0.7012], ["Si", 0.312, 0.4439, 0.8218], ["La", 0.7332, 0.4277, 0.1005], ["O", 0.5978, 0.5016, 0.9334], ["La", 0.596, 0.7055, 0.3323], ["La", 0.6249, 0.9613, 0.6232], ["La", 0.5292, 0.972, 0.2549], ["O", 0.8982, 0.0258, 0.3712], ["O", 0.3658, 0.0261, 0.4066], ["O", 0.8161, 0.9581, 0.9311], ["O", 0.2392, 0.6398, 0.1302], ["La", 0.0978, 0.5535, 0.9489], ["O", 0.9826, 0.8602, 0.7524], ["O", 0.9742, 0.5971, 0.7639], ["Si", 0.5736, 0.4773, 0.7942], ["O", 0.203, 0.5152, 0.7601], ["O", 0.6069, 0.8914, 0.8263], ["O", 0.649, 0.9101, 0.0733], ["O", 0.6371, 0.3155, 0.2664], ["La", 0.8531, 0.9667, 0.1597], ["O", 0.0763, 0.5378, 0.5525], ["O", 0.1398, 0.0671, 0.5276], ["O", 0.7518, 0.276, 0.5856], ["O", 0.4973, 0.5511, 0.2288], ["O", 0.8328, 0.9002, 0.5495], ["O", 0.7068, 0.1147, 0.2037], ["O", 0.2566, 0.2118, 0.1954], ["Si", 0.107, 0.8206, 0.826], ["O", 0.4298, 0.4821, 0.7534], ["O", 0.5113, 0.308, 0.538], ["O", 0.8832, 0.3141, 0.1805], ["O", 0.5042, 0.859, 0.4441], ["O", 0.8762, 0.5667, 0.0119]]}, "run_times": ["r²SCAN and HSE06 on the channel's crystal in our DFT code (8 atoms): 26 s on 16 vCPUs (Intel Xeon).", "melt, quench and vibrations of the glass with PET-MAD, 6 runs (99 atoms): 2,179 to 2,580 s each on 4 vCPUs (AMD EPYC).", "r²SCAN relaxation of the glass in our DFT code, 6 runs (99 atoms): 121 to 336 s each on 16 vCPUs (AMD EPYC, Intel Xeon).", "levels of the glass in our DFT code, once with HSE06 and twice with dielectric-dependent PBE0, 6 runs (99 atoms): 197 to 767 s each on 16 vCPUs (AMD EPYC, Intel Xeon).", "melt and quench of the insulator on the channel with PET-MAD, 10 runs (214 atoms): 912 to 1,301 s each on 16 vCPUs (AMD EPYC).", "r²SCAN relaxation of the stack in our DFT code, 10 runs (214 atoms): 134 to 313 s each on 16 vCPUs (AMD EPYC, Intel Xeon)."]}